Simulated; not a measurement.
{"formula": "AgCrTiS4", "space_group": "Cm", "property": "magnetocrystalline anisotropy and orbital moments", "method": {"name": "r²SCAN with spin–orbit coupling, in the projected form, by second variation", "program": "dft", "known_error": "On insulators with first-row d³ or high-spin d⁵ ions in our tests, it missed the measured anisotropy by up to 0.35 meV per magnetic atom. On eight of those in the DFT code, second variation missed by up to 0.13 meV, which was half of that crystal's measured value, and gave the wrong sign for one with a tiny anisotropy. r²SCAN has no unique form for spins that can tilt. On 60 random magnets with small cells, in the DFT code but with older PAW data and coarser k-meshes, the spin–orbit part in its multicollinear form, which we trust less, differed from the projected form's by a median of 21%, and had the other sign for 6. In the projected form, second variation came within 10% of self-consistent runs for 56 of the 58 of those that had both."}, "notes": ["The anisotropy is for 0 K, and includes the dipolar energy. We haven't tested the orbital moments against measurements.", "An element's sites are numbered as they come in the structure.", "The remaining notes are on the crystal's structure and ground state.", "r²SCAN can choose the wrong magnetic order, or give one to a crystal that really has none."], "caution": "Some of these results are doubtful; see the notes after them.", "structure": {"cell": {"a": 14.007, "b": 3.484, "c": 5.982, "beta": 114.79}, "sites": [["Ag", "2a", 0, 0, 0], ["Cr", "2a", 0.2523, 0, 0.2697], ["Ti", "2a", 0.7474, 0, 0.7314], ["S", "2a", 0.1362, 0, 0.48], ["S", "2a", 0.3532, 0, 0.0296], ["S", "2a", 0.6485, 0, -0.0042], ["S", "2a", 0.8617, 0, 0.5324]], "relaxed_in": "r²SCAN", "starting_structure": "a calculated one from the Materials Project"}, "values": {"anisotropy_constant_MJ_per_m3": 0.025, "anisotropy_energy_meV_per_magnetic_atom": 0.021, "easy_axis": "b", "hard_axis": "[0.17 0 1]", "direction_is_clear_of_the_known_error": false, "orbital_moments_μB": {"spins along b": {"Cr": -0.017}, "spins along [1 0 0.09]": {"Cr": -0.019}}}, "ground_state": {"method": "r²SCAN", "program": "dft", "energy_above_hull_meV_per_atom": 13, "magnetic_order": "antiferromagnetic"}, "notes_on_the_results": {"notes": ["In the calculated order, spins are parallel out to 3.48 Å, and opposed in all of the Cr–Cr pairs at 5.98 Å and in all at 6.92 Å. The real crystal's pattern can be another.", "Spin–orbit coupling is added to the collinear state by second variation. In r²SCAN the spin moments within atomic spheres are Cr ±2.68, S3 ±0.04 μB. Without spin–orbit coupling, and on a rough k-mesh, the gap is about 0.5 eV.", "The easiest direction comes out as b. Spins along [1 0 0.09] cost 0.0209 meV per magnetic atom more, and along [0.17 0 1], the hardest, 0.0578. The barrier between the first two is K = 0.0253 MJ/m³, to within about 0.0001 from the k-points and their smearing. K is less than semilocal functionals usually miss by in an insulator, so which direction is easier isn't settled.", "In meV per magnetic atom, the energy along [1 0 0.09] less that along b is made of −0.0168 from spin–orbit coupling in second variation and +0.0377 from the dipolar fields between the atoms (without a sample's shape). Half the change in each element's spin–orbit energy is Ag +0.0074, Cr −0.0239, Ti +0.0015, S −0.0018. That splits what two elements cause together equally between them, and would add up to the first part if second order were exact.", "Orbital moments are means over a site's atoms, projected on orthogonalised (Löwdin) atomic orbitals, in second variation, and positive where parallel to the atom's spin.", "The dipolar part is summed over the spin density of the run without spin–orbit coupling. It leaves out each atom's field on itself, taking an atom to be all the points that lie nearest to it. With touching spheres as the atoms, it would be +0.0368 meV per magnetic atom, in place of +0.0377.", "In its projected form, r²SCAN sees the spin density only along the direction that is being tested, so a tilt of the spins away from that direction has no exchange field.", "The finest k-mesh has 432 points, with a smearing of 0.05 eV. The directions are compared by their free energies at that smearing. The PAW data and the cutoff, of 528 eV, are the defaults of the DFT code.", "The remaining notes are on the crystal's structure and ground state.", "Another structure of this formula, one from the Materials Project in space group I2_12_12_1, lies 9 meV per atom below the crystal.", "Without a U, the gap in r²SCAN of a compound with moments on an open d shell can be several times too narrow."]}, "run_times": {"this_property": ["r²SCAN single point (14 atoms, 54 k-points, spin-polarised): 16 s on 4 vCPUs (Intel Xeon).", "NumPy and SciPy, dipolar sum over the spin density: 6 s on 4 vCPUs (Intel Xeon).", "r²SCAN single point with force-theorem magnetic anisotropy, continued from the converged state, 2 runs (14 atoms, 54 k-points, spin-polarised): 66 s and 4.0 min (432-point k-mesh for the non-self-consistent bands) on 4 vCPUs (Intel Xeon).", "Together these used 22 vCPU-minutes."]}}